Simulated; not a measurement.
{"formula": "Fr4Pa3Si4O17", "space_group": "C2/m", "property": "electric field gradients and quadrupole couplings", "method": {"name": "r²SCAN", "program": "dft", "known_error": "In our tests on 74 crystals, none a known magnet or with a U, 83 quadrupole couplings lay typically 10% from the measured ones, but small ones can be far off, and in four salts with nearly degenerate d orbitals Fe's Mössbauer splittings were mostly 1.6 to 3 times too large."}, "notes": ["The gradients are for atoms at rest. Vzz is the tensor's principal value of largest size. A coupling is the size of eQVzz/h, for the isotope's tabulated quadrupole moment Q (Stone, IAEA, INDC(NDS)-0833, 2021). A site's number counts its element's sites in the structure's order.", "Spin–orbit coupling is left out, which can move the gradients at and beside Pa. In our tests it moved some heavy elements' by next to nothing, and Bi's in Bi₂Se₃ by over half.", "We haven't compared a gradient at Fr1 and Fr2 with measurement, so the known error doesn't cover it.", "The gradients are those of the magnetic state, whose order, uneven filling of the orbitals or slight distortion can give a site a gradient or an asymmetry that the structure's symmetry forbids. Where it makes a site's atoms differ, the largest is given. An NQR line leaves out the hyperfine field of that order, which would split it.", "The remaining notes are on the crystal's structure and ground state.", "Nearly all the compounds of Fr from which the hull is built are copies of like elements' compounds, so a missing competing phase is likelier than usual.", "Few compounds of Pa have been made, so a missing competing phase is likelier than usual.", "A partly filled 5f shell has several states in r²SCAN, and a calculation can end in one that is up to 0.1 eV per atom above the lowest, with another gap and another ranking of the magnetic orders.", "r²SCAN can give a metal moments that are too large, or that the real one lacks, and can choose the wrong order."], "caution": "Some of these results are doubtful; see the notes after them.", "values": {"sites": {"Fr1": {"Vzz_1e21_V_per_m2": 25.6, "asymmetry": 0.37}, "Fr2": {"Vzz_1e21_V_per_m2": -13.7, "asymmetry": 0.11}, "Pa1": {"Vzz_1e21_V_per_m2": null}, "Pa2": {"Vzz_1e21_V_per_m2": null}, "Si": {"Vzz_1e21_V_per_m2": 2.0, "asymmetry": 0.33}, "O1": {"Vzz_1e21_V_per_m2": -0.53, "asymmetry": 0.49, "Vzz_axis": "towards a neighbouring Pa", "isotope": "17O", "quadrupole_coupling_size_MHz": 0.33, "highest_NQR_line_MHz": 0.095}, "O2": {"Vzz_1e21_V_per_m2": -0.29, "asymmetry": 0.53, "Vzz_axis": "along a", "isotope": "17O", "quadrupole_coupling_size_MHz": 0.18, "highest_NQR_line_MHz": 0.051}, "O3": {"Vzz_1e21_V_per_m2": 8.29, "asymmetry": 0.08, "Vzz_axis": "along b", "isotope": "17O", "quadrupole_coupling_size_MHz": 5.13, "highest_NQR_line_MHz": 1.54}, "O4": {"Vzz_1e21_V_per_m2": 4.68, "asymmetry": 0.07, "Vzz_axis": "towards a neighbouring Si", "isotope": "17O", "quadrupole_coupling_size_MHz": 2.9, "highest_NQR_line_MHz": 0.869}, "O5": {"Vzz_1e21_V_per_m2": 4.69, "asymmetry": 0.15, "Vzz_axis": "towards a neighbouring Si", "isotope": "17O", "quadrupole_coupling_size_MHz": 2.9, "highest_NQR_line_MHz": 0.867}, "O6": {"Vzz_1e21_V_per_m2": 4.58, "asymmetry": 0.11, "Vzz_axis": "towards a neighbouring Si", "isotope": "17O", "quadrupole_coupling_size_MHz": 2.84, "highest_NQR_line_MHz": 0.849}}}, "structure": {"cell": {"a": 11.748, "b": 7.619, "c": 12.058, "beta": 107.29}, "sites": [["Fr", "4i", 0.3198, 0, 0.482], ["Fr", "4i", 0.3513, 0, 0.0797], ["Pa", "2a", 0, 0, 0], ["Pa", "4i", 0.051, 0, 0.6872], ["Si", "8j", 0.1594, 0.2949, 0.2326], ["O", "2c", 0, 0, 0.5], ["O", "4i", 0.0931, 0, 0.877], ["O", "4i", 0.386, 0, 0.7857], ["O", "8j", 0.0899, 0.2021, 0.3155], ["O", "8j", 0.1222, 0.204, 0.1049], ["O", "8j", 0.1972, 0.2031, 0.7055]], "relaxed_in": "r²SCAN", "starting_structure": "a guess, made by putting other elements into another crystal's structure, with its cell estimated from like compounds, by learned potentials and a fit to DFT's volumes"}, "ground_state": {"method": "r²SCAN", "program": "dft", "energy_above_hull_meV_per_atom": 0, "magnetic_order": "ferromagnetic", "kind_of_order_is_decided_in_this_method": false}, "notes_on_the_results": {"notes": ["In 10²¹ V/m², Vzz comes out as −19.6 (asymmetry 0.25) at Pa1 and +22.3 (asymmetry 0.21) at Pa2. That isn't given as a value, since the f shell may be partly filled, and this calculation can't be relied on for which of its orbitals are filled.", "By Löwdin's projections, O3's p orbital along the axis of Vzz holds 1.60 electrons, and the two across it 1.82 each on average; O4's p orbital along the axis of Vzz holds 1.60 electrons, and the two across it 1.75 each on average; O5's p orbital along the axis of Vzz holds 1.60 electrons, and the two across it 1.74 each on average. These counts move charge from anions to cations, so they compare only between sites with like neighbours, and to about 0.03 electron. In our tests such counts followed large changes of a gradient, but not always those of about 10%.", "At Fr1, Fr2 and Si, a coarser mesh of k-points may change the gradient by up to a quarter, or by 0.04 × 10²¹ V/m² where it is small.", "The remaining notes are on the crystal's structure and ground state.", "The ground state's moments on protactinium are the spins alone, without the orbital moments that spin–orbit coupling brings. The real moments on protactinium, and their order, may be quite different, or they may vanish.", "The magnetic order is undecided, since the lowest states are too close to rank with confidence.", "The ground state's Fermi level lies less than 0.1 eV above a gap of about 3.4 eV, with 1 electron between them for every 28 atoms, and about 0.3 eV below a gap of about 0.3 eV, with 3 holes between them for every 28 atoms. A functional without exact exchange, or a high symmetry, can spread out a carrier that the real crystal traps. r²SCAN puts the filled 5f levels of protactinium too high and the empty ones too low, which can close a gap, and then makes its magnetic order unreliable. Such salts are usually insulators, so the real crystal may well have a gap."]}, "run_times": {"this_property": ["r²SCAN single point with electric field gradients, 2 runs (28 atoms, spin-polarised): 91 s (108 k-points) and 3.8 min (240 k-points) on 16 vCPUs (Intel Xeon).", "r²SCAN single point (28 atoms, 240 k-points, spin-polarised): 4.4 min on 16 vCPUs (Intel Xeon).", "Together these used 2.6 vCPU-hours."]}}